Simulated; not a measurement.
{"reaction": "Ir(Me-amd)3 → Ir(Me-amd)2 + Me-amd", "what": "Loss of Me-amd from tris(N,N'-dimethylacetamidinato)iridium as a radical, in the gas", "ligands": {"Me-amd": "N,N'-dimethylacetamidinato"}, "about": "Each species is calculated as one uncharged molecule in vacuum, in its lowest form found, whatever its form in a real solid, liquid or vapour. Molecules are chosen to fill series, and some have never been made.", "series": ["Loss of Me-amd from M(Me-amd)3 as a radical, in the gas", "Loss of X from IrX3 as a radical, in the gas"], "method": {"program": "The DFT code, in Gaussian basis sets, with all electrons and scalar relativity (X2C).", "structures": "Shapes, conformers and spins were searched with the learned potential OrbMol-v2. The lowest few of each spin were then relaxed in PBE0-D3(BJ), which also gave the harmonic vibrations. That used x2c-TZVPPall on C and H, and the energies' basis on other atoms.", "energies": "Single points on those structures, each with a search for lower electronic states, in x2c-TZVPPall (quadruple zeta from K on) with added diffuse functions, and with no counterpoise correction. Open shells are unrestricted, and so is a singlet where that lowers it. Each species has the spin that is lowest in ωB97M-V, which is the main method. ωB97M(2) is a double hybrid. Its second-order term can fail badly for a partly filled d shell, above all in the first row.", "thermal_terms": "An ideal gas at 1 bar, of rigid rotors with PBE0-D3(BJ)'s unscaled harmonic vibrations. The entropy of modes under about 100 cm⁻¹ is damped by Grimme's formula. Only one conformer counts, so entropies and free energies of floppy molecules are rough. All the methods share these terms, and the spin–orbit shift.", "charges_and_bond_orders": "Intrinsic charges and spin populations come from the DFT code's own form of intrinsic atomic orbitals, and bond orders are Wiberg–Mayer indices in similar orbitals.", "spin_orbit_coupling": "Its shift is that of self-consistent two-component PBE0, in a triple-zeta basis with spin–orbit core potentials on heavy atoms. A light degenerate radical has its first-order lowering instead, and a free F, Cl or Br atom has its hydride's shift plus that lowering (an atom's from the DFT code's built-in PBE atom)."}, "check_against_measurements": "This reaction counts as unchecked, as the check had too few cases like it. On 30 measured transition metals' bond enthalpies (nearly all to F, Cl or methyl, and none of them to Zr or Hf), ωB97M-V is off by a mean of 18 kJ/mol (4.8%), and passes the marks that were set beforehand.", "check_of_the_search": "Of 139 random reactions that were searched again, with 2.5 times the effort and other random starts, 0 of 263 species and 2 of 32 saddles came out over 4 kJ/mol lower. The largest fall in a barrier was 41 kJ/mol (13%). The reaction enthalpies moved by a mean of 0.1 kJ/mol (0.04%). That leaves out 1 whose repeat hadn't ended.", "products_less_reactants": {"enthalpy_at_298_K_kJ_per_mol": {"ωB97M-V": 269.4, "PBE0-D3(BJ)": 264.0, "r²SCAN-D4": 248.9, "ωB97M(2)": 287.8}, "agreement": "The 4 values agree on its sign. They span 39 kJ/mol, or 14% of ωB97M-V's.", "its_parts_kJ_per_mol": {"ωB97M-V electronic energy": 286.7, "spin–orbit shift": -5.1, "PBE0-D3(BJ) zero-point energy": -11.5, "heating to 298 K": -0.7}, "PBE0-D3(BJ)_entropy_at_298_K_J_per_mol_K": 200, "ωB97M-V_Gibbs_energy_at_1_bar_kJ_per_mol": {"298 K": 210, "500 K": 167, "700 K": 124}, "D3(BJ)_dispersion's_part_of_PBE0's_value_kJ_per_mol": 36.4}, "the_broken_bond_in_PBE0-D3(BJ)": {"ligand": "Me-amd", "binds": "by 2 of its 2 possible donor atoms", "distances_Å": {"Ir–N": [2.061, 2.062]}, "sum_of_those_bonds'_orders": 0.94, "ligand's_intrinsic_charge_e": -0.33, "ligand's_Bader_charge_e": -0.43, "electronic_energy_to_part_the_unrelaxed_fragments_kJ_per_mol": 531, "their_relaxation_afterwards_kJ_per_mol": {"the rest": -201, "the ligand": -50}}, "ceilings_on_the_rate": {"method": "A rough ceiling, as no path was searched: the equilibrium constant, times the rate at which the two products would rejoin if every collision of hard spheres 5 Å across did so, and at most kT/h. A barrier to rejoining, a change of spin or the need to line up makes the real rate lower, perhaps by powers of ten. It's the forward rate alone, in the high-pressure limit, so a small molecule at a reactor's pressure can be far slower, and a surface far faster. The rates aren't checked against measurements, and an error of 10 kJ/mol changes one 8-fold at 300 °C. The methods share their entropies, whose error can be tenfold too, and isn't in the spread.", "200 °C": {"log10_of_the_rate_per_s": {"ωB97M-V": -9.4, "PBE0-D3(BJ)": -8.8, "r²SCAN-D4": -7.1, "ωB97M(2)": -11.4}, "spread_across_methods_in_powers_of_ten": 4.3, "in_ωB97M-V": {"set_by": "the products' parting", "ΔH_kJ_per_mol": 268, "log10_of_the_prefactor_of_exp(−ΔH/RT)_per_s": 20.2}}, "300 °C": {"log10_of_the_rate_per_s": {"ωB97M-V": -4.2, "PBE0-D3(BJ)": -3.7, "r²SCAN-D4": -2.3, "ωB97M(2)": -5.8}, "spread_across_methods_in_powers_of_ten": 3.5, "in_ωB97M-V": {"set_by": "the products' parting", "ΔH_kJ_per_mol": 267, "log10_of_the_prefactor_of_exp(−ΔH/RT)_per_s": 20.1}}, "400 °C": {"log10_of_the_rate_per_s": {"ωB97M-V": -0.5, "PBE0-D3(BJ)": -0.1, "r²SCAN-D4": 1.1, "ωB97M(2)": -1.9}, "spread_across_methods_in_powers_of_ten": 3.0, "in_ωB97M-V": {"set_by": "the products' parting", "ΔH_kJ_per_mol": 266, "log10_of_the_prefactor_of_exp(−ΔH/RT)_per_s": 20.1}}}, "species": [{"species": "Ir(Me-amd)3", "name": "tris(N,N'-dimethylacetamidinato)iridium", "formula": "C12H27IrN6", "spin": "singlet", "spins_tried": ["singlet", "triplet", "quintet"], "starts_relaxed": {"by the learned potential": 50, "by DFT, until clearly higher": 5}, "in_PBE0-D3(BJ)": {"bonds_to_the_centre": [{"ligand": "Me-amd", "count": 3, "binds": "by 2 of its 2 possible donor atoms", "distances_Å": {"Ir–N": [2.06, 2.06]}, "sum_of_those_bonds'_orders": 0.94, "ligand's_intrinsic_charge_e": -0.33}], "angles_degrees": {"N–Ir–N": [62, 87, 88, 105, 106, 164, 165]}, "centre's_charge_e": {"intrinsic": 0.98, "Bader": 1.29}, "dipole_moment_D": 0.21, "highest_filled_level_eV": -4.23, "orbital_gap_eV": 3.97, "zero_point_energy_kJ_per_mol": 1034.3, "entropy_at_298_K_J_per_mol_K": 745, "strongest_harmonic_infrared_bands_[cm⁻¹,km/mol]": [[1434, 236], [1631, 653], [2996, 680], [3043, 183], [3083, 237]], "atoms_Å": "Ir 0.000 0.000 0.000; C 2.272 2.289 -0.389; N 1.174 1.488 -0.809; C 0.735 1.324 -2.044; C 1.206 2.085 -3.238; N -0.172 0.365 -2.020; C -1.004 -0.102 -3.075; H 3.116 1.669 -0.060; H 1.988 2.919 0.460; H 2.633 2.946 -1.187; H 2.219 1.781 -3.514; H 0.559 1.917 -4.096; H 1.227 3.156 -3.029; H -0.843 -1.171 -3.254; H -2.062 0.025 -2.820; H -0.824 0.423 -4.018; C 0.308 -0.004 3.236; N 0.713 -0.312 1.908; C 1.737 -1.056 1.530; C 2.723 -1.710 2.439; N 1.715 -1.124 0.212; C 2.577 -1.860 -0.648; H 0.275 1.080 3.395; H -0.699 -0.387 3.437; H 0.979 -0.433 3.986; H 3.639 -1.962 1.908; H 2.981 -1.052 3.269; H 2.313 -2.633 2.859; H 2.055 -2.709 -1.107; H 2.933 -1.224 -1.465; H 3.455 -2.253 -0.126; C -1.741 -2.635 0.780; N -1.562 -1.255 0.483; C -2.469 -0.297 0.538; C -3.905 -0.476 0.902; N -1.869 0.837 0.228; C -2.412 2.152 0.218; H -2.772 -2.869 1.060; H -1.476 -3.262 -0.080; H -1.095 -2.943 1.611; H -4.022 -0.578 1.983; H -4.501 0.376 0.578; H -4.314 -1.373 0.437; H -2.026 2.752 1.052; H -3.505 2.155 0.285; H -2.134 2.670 -0.705"}}, {"species": "Ir(Me-amd)2", "name": "bis(N,N'-dimethylacetamidinato)iridium", "formula": "C8H18IrN4", "spin": "doublet", "⟨S²⟩_in_ωB97M-V": 0.754, "spins_tried": ["doublet", "quartet"], "starts_relaxed": {"by the learned potential": 38, "by DFT, until clearly higher": 2}, "in_PBE0-D3(BJ)": {"bonds_to_the_centre": [{"ligand": "Me-amd", "count": 2, "binds": "by 2 of its 2 possible donor atoms", "distances_Å": {"Ir–N": [2.016, 2.021]}, "sum_of_those_bonds'_orders": 1.12, "ligand's_intrinsic_charge_e": -0.27}], "angles_degrees": {"N–Ir–N": [63, 117, 180]}, "centre's_charge_e": {"intrinsic": 0.55, "Bader": 0.82}, "centre's_intrinsic_spin_population": 0.79, "dipole_moment_D": 0.08, "highest_filled_level_eV": -4.56, "orbital_gap_eV": 3.36, "zero_point_energy_kJ_per_mol": 688.7, "entropy_at_298_K_J_per_mol_K": 583, "strongest_harmonic_infrared_bands_[cm⁻¹,km/mol]": [[1434, 139], [1585, 380], [1609, 168], [2999, 250], [3014, 194]], "atoms_Å": "Ir 0.000 0.000 0.000; C 2.412 -2.116 0.456; N 1.809 -0.889 0.031; C 2.440 0.109 -0.575; C 3.888 0.165 -0.924; N 1.531 1.041 -0.809; C 1.767 2.292 -1.456; H 1.671 -2.698 1.002; H 2.755 -2.729 -0.387; H 3.263 -1.955 1.127; H 4.362 1.045 -0.485; H 4.405 -0.721 -0.560; H 4.026 0.220 -2.006; H 2.822 2.431 -1.710; H 1.465 3.123 -0.812; H 1.187 2.368 -2.382; C -1.772 -2.301 1.437; N -1.532 -1.042 0.806; C -2.443 -0.115 0.560; C -3.898 -0.186 0.879; N -1.809 0.889 -0.032; C -2.419 2.099 -0.494; H -1.173 -2.399 2.348; H -2.823 -2.431 1.710; H -1.493 -3.126 0.773; H -4.397 0.741 0.602; H -4.057 -0.357 1.945; H -4.375 -1.005 0.337; H -2.984 2.612 0.293; H -1.636 2.779 -0.829; H -3.093 1.931 -1.343"}}, {"species": "Me-amd", "name": "the neutral radical of the N,N'-dimethylacetamidinato ligand", "formula": "C4H9N2", "smiles": "C[N]C(C)=NC", "spin": "doublet", "⟨S²⟩_in_ωB97M-V": 0.786}], "run_times": ["search over shapes, conformers and spins, with the learned potential OrbMol-v2, 3 runs (15 to 46 atoms): 58 to 1,239 s each on 4 vCPUs (AMD EPYC).", "PBE0-D3(BJ) relaxations and vibrations, in the DFT code (46 atoms): 1,608 s on 32 vCPUs (AMD EPYC).", "single points in four functionals, with PBE0's charges and bond orders, in the DFT code (46 atoms): 490 s on 32 vCPUs (AMD EPYC).", "PBE0-D3(BJ) relaxations and vibrations, in the DFT code (31 atoms): 1,122 s on 16 vCPUs (AMD EPYC).", "single points in four functionals, with PBE0's charges and bond orders, in the DFT code (31 atoms): 395 s on 16 vCPUs (AMD EPYC).", "PBE0-D3(BJ) relaxations and vibrations, in the DFT code (15 atoms): 69 s on 4 vCPUs (AMD EPYC).", "single points in four functionals, with PBE0's charges and bond orders, in the DFT code (15 atoms): 68 s on 4 vCPUs (AMD EPYC).", "PBE0 single points without and with spin–orbit coupling, in the DFT code, 2 runs (31 to 46 atoms): 54 to 222 s each on 16 vCPUs (AMD EPYC).", "PBE0 single points without and with spin–orbit coupling, in the DFT code (15 atoms): 29 s on 4 vCPUs (AMD EPYC).", "PBE0-D3(BJ) single points of the two unrelaxed fragments, in the DFT code (31 atoms): 43 s on 16 vCPUs (AMD EPYC)."]}